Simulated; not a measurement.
{"subject": "Diffusion of one Ru adatom on W(110) with Mg in a quarter of its top layer", "series": ["Adatoms on W(110) with Mg in a quarter of its top layer, in which the adatom changes", "Ru adatoms on W(110), with a solute in a quarter of its top layer, in which the solute changes"], "substrate": "The cell has Mg₄W₆₀ and one adatom, in 10.95 × 10.95 Å at 109°, and is 22.2 Å high. It was cut from the bcc crystal (a = 3.162 Å in r²SCAN+rVV10), with close-packed rows along x, and its lowest 32 atoms are held. The added element's arrangement is a chosen model, p(2×2), and wasn't compared with others, such as mixed, clustered or misfitted ones. The clean slab was relaxed in each semilocal method, also from one random shake, which found nothing lower by over 0.02 eV. No other reconstruction was tried, whatever the real face does.", "method": {"r²SCAN+rVV10": "Plane-wave PAW in the DFT code, with a cutoff of 450 eV (the middle of a smooth one), 3 × 3 k-points centred on Γ, Gaussian smearing of 0.15 eV extrapolated to zero, and a dipole correction. Spin is collinear, with a free moment. Each site and saddle is converged to 0.03 eV/Å on DFT's own forces, and each saddle's DFT curvature along its path is negative or nearly zero, unless a doubt says otherwise. Forces had an SCF tolerance of 1e-6 eV an atom, which is looser than the default. Each energy had the default, and the program's search for lower electronic states.", "PBEsol": "Converged in the same way at its own lattice constant (-0.2%), with a cutoff of 420 eV. Its points began at r²SCAN+rVV10's, and it had no search of its own for other sites or paths.", "RPBE": "Converged in the same way at its own lattice constant (+1.1%), with a cutoff of 420 eV. Its points began at r²SCAN+rVV10's, and it had no search of its own for other sites or paths.", "search": "The learned potential PET-MAD-S v1.6.0 and then PET-OMAD-S v1.0.0, corrected to this case's 30 r²SCAN+rVV10 points, proposed the structures. From 14 unlike places it found 2 sites and traced 4 paths between sites, and 2 exchanges with one surface atom, of which DFT followed the lowest if it came within about 0.6 eV of the hops. Every energy here is DFT's, but which sites a saddle joins, and the stability of each point in other directions, rest on that corrected potential.", "left_out": "The energies have no zero-point or thermal part, and no spin–orbit coupling. The cell is neutral, and the surface has no defects but those named."}, "known_errors": ["No measurement on a strained, capped, alloyed or partly covered metal was compared. Against 87 measured barriers on flat faces, mostly of metals, r²SCAN+rVV10's median error is 26% (0.08 eV), more often too high than too low, which misses our mark of 20%. Between cases that share an adatom or a substrate and differ by over 0.1 eV, it has the right order in 169 of 186 pairs, with a mean error of 47% of the mean difference. The measurements have errors too, and those of different laboratories sometimes differ severalfold. On the 67 that all three have, the median errors are 25% in r²SCAN+rVV10, 26% in PBEsol and 19% in RPBE.", "Against 26 measured adsorption energies of metal atoms, nearly all on metals, r²SCAN+rVV10's median error is 26% (0.53 eV; always guessing the measured median gives 15%), and it binds too strongly in 21. That misses our mark of 10%.", "A harder search from other starts, begun on another potential, was made for 24 random cases of this sort. It changed none of 31 barriers by over 0.03 eV, and 2 more had a value in only one of the searches. Rearranged structures are only met by chance, and it met one over 0.1 eV below the usual search's lowest in 1 of those cases. In one its lowest site was 1.6 eV (20%) higher.", "In 15 random cases on flat metals, two more layers with a finer k-mesh and more vacuum changed barriers by a mean of 0.01 eV (2% of their mean size) and at most 0.03 eV, and adsorption energies by a mean of 0.04 eV (1% or less of their mean size) and at most 0.14 eV. In 1 case the larger cell gave no barrier. In one more the two cells' lowest sites were unlike structures, 2.8 eV apart.", "In 11 random cases on flat metals, a wider cell changed barriers by a mean of 0.01 eV (3% of their mean size) and at most 0.07 eV, and adsorption energies by a mean of 0.04 eV (1% of their mean size) and at most 0.11 eV. In one more the two cells' lowest sites were unlike structures, 1.1 eV apart."], "meanings": "An adsorption energy is from the clean slab and the free atom, and is negative where the atom binds. A barrier for hopping is the highest saddle on the lowest route that was found from the adatom's lowest site to a copy of it, less that site's energy. A structure counts as rearranged, and not as a site, if an atom of the slab has left its place, or if the adatom lies over 2 Å below where it would touch the slab from above (by covalent radii). In an exchange the adatom takes a surface atom's place, and that atom becomes the adatom. Its barrier also counts from the lowest site.", "energies_eV": {"barrier for hopping, in the easiest direction": {"r²SCAN+rVV10": 2.1, "PBEsol": 2.111, "RPBE": 1.956}, "barrier for exchange with a surface atom": {"r²SCAN+rVV10": 2.04, "PBEsol": 1.997, "RPBE": 1.938}, "adsorption energy": {"r²SCAN+rVV10": -6.774, "PBEsol": -7.743, "RPBE": -6.334}}, "agreement_between_methods": ["The barrier for hopping spans 0.155 eV among these 3 methods, or 8% of their mean size.", "The adsorption energy spans 1.409 eV among these 3 methods, or 20% of their mean size.", "Of the easiest hop and exchange, exchange is lower in r²SCAN+rVV10 and PBEsol, while the two lie within 0.02 eV in RPBE.", "They agree on the sign of each energy that more than one of them gives."], "rates_per_second": {"about": "At 25, 100, 250 and 400 °C, for crossing one copy of that saddle from the site that its barrier counts from, by transition-state theory with no tunnelling or recrossing. Every method takes r²SCAN+rVV10's prefactors, which treat the adatom alone, on a held slab, as a quantum harmonic oscillator. The prefactors haven't been checked against measurements, and an error of 0.1 eV in a barrier changes a rate 49-fold at 25 °C and 5.6-fold at 400 °C.", "hopping, in the easiest direction": {"prefactor": "4.0e12, 3.9e12, 3.9e12, 3.9e12 (from vibrations of 3.1, 3.6 and 7.1 THz at the site, and 3.4 and 6.0 THz across the saddle)", "r²SCAN+rVV10": "1.3e-23, 1.7e-16, 2.3e-8, 7.3e-4", "PBEsol": "8.2e-24, 1.2e-16, 1.8e-8, 6.1e-4", "RPBE": "3.4e-21, 1.5e-14, 5.6e-7, 8.8e-3", "fastest_over_slowest": "4.2e2, 1.2e2, 31, 14"}, "exchange with a surface atom": {"prefactor": "4.0e12, 3.9e12, 3.9e12, 3.9e12 (assumed to be that for hopping in the easiest direction, so these rates may be tenfold off or more)", "r²SCAN+rVV10": "1.3e-22, 1.1e-15, 8.7e-8, 2.1e-3", "PBEsol": "6.9e-22, 4.2e-15, 2.2e-7, 4.3e-3", "RPBE": "6.9e-21, 2.6e-14, 8.3e-7, 1.2e-2", "fastest_over_slowest": "53, 24, 9.6, 5.8"}}, "routes_in_r²SCAN+rVV10": {"barrier for hopping, in the easiest direction": "Routes of this height span the whole plane. On the corrected potential one of them has 2 moves, of 2.2 and 3.2 Å, and advances by (1.8, -5.2) Å.", "barrier for exchange with a surface atom": "On the corrected potential the Mg atom that is pushed out ends 4.1 Å from where the adatom was."}, "sites_and_saddles_in_r²SCAN+rVV10": {"lowest site": {"place": "0.3 Å from a threefold site", "nearest_neighbours_A": "2 W at 2.43, 1 W at 2.55", "height_over_the_clean_slab's_outermost_atom_A": 1.07, "most_displaced_atom_of_the_slab": "Mg, by 0.12 Å", "adatom's_Bader_charge_e": -0.96, "adatom's_Hirshfeld_moment_muB": 0.0, "change_in_the_work_function_eV": -0.29, "atoms_around_the_adatom_A": "Ru 0.00 0.00 0.00; W -0.55 -1.58 -1.76; W 1.31 1.04 -1.76; W -1.52 1.07 -1.75; Mg 2.20 -1.56 -0.95; Mg -3.30 -1.53 -1.08; Mg 0.34 3.62 -1.08; W 0.39 -0.27 -3.91"}, "saddle of the hop": {"energy_over_the_lowest_site_eV": 2.1, "place": "0.4 Å from a short bridge", "nearest_neighbours_A": "1 W at 2.21", "height_over_the_clean_slab's_outermost_atom_A": 1.24, "most_displaced_atom_of_the_slab": "Mg, by 0.37 Å", "adatom's_Bader_charge_e": -0.76, "adatom's_Hirshfeld_moment_muB": 0.67, "cell's_moment_muB": 0.82, "change_in_the_work_function_eV": -0.21, "adatom's_rough_share_of_the_motion_along_the_path": 0.9, "atoms_around_the_adatom_A": "Ru 0.00 0.00 0.00; W -0.42 0.92 -1.97; Mg 0.59 -1.88 -1.55; W 2.30 0.87 -1.88; W -2.20 -1.71 -1.93; Mg -1.36 3.36 -0.94; W -3.15 0.89 -1.91"}, "saddle of the exchange": {"energy_over_the_lowest_site_eV": 2.04, "nearest_neighbours_A": "2 W at 2.35", "height_over_the_clean_slab's_outermost_atom_A": 0.96, "most_displaced_atom_of_the_slab": "Mg, by 2.09 Å, with its neighbours 1 Ru at 2.81, 1 W at 2.82, 1 W at 2.83 Å", "adatom's_Bader_charge_e": -0.8, "adatom's_Hirshfeld_moment_muB": 0.64, "cell's_moment_muB": 0.98, "change_in_the_work_function_eV": -0.49, "adatom's_rough_share_of_the_motion_along_the_path": 0.56, "atoms_around_the_adatom_A": "Ru 0.00 0.00 0.00; W 1.47 0.81 -1.64; W -0.28 -1.66 -1.64; Mg -2.25 1.58 0.58; W 2.53 -1.79 -1.63; W 0.75 3.38 -1.63; W -2.94 -1.84 -1.63; W 0.70 -0.49 -3.83; W -1.95 3.18 -1.73; W -3.65 0.78 -1.73"}, "end of the exchange": {"nearest_neighbours_A": "2 W at 2.63, 2 W at 2.65, 1 Mg at 2.69, 1 W at 2.75, 1 W at 2.76, 1 W at 3.03, 1 W at 3.08", "height_over_the_clean_slab's_outermost_atom_A": -0.75, "most_displaced_atom_of_the_slab": "Mg, by 2.08 Å, with its neighbours 1 Ru at 2.69, 2 W at 2.82 Å", "place": "in the place of the atom that it pushed out", "adatom's_Bader_charge_e": -1.1, "adatom's_Hirshfeld_moment_muB": 0.0, "change_in_the_work_function_eV": -0.56, "atoms_around_the_adatom_A": "Ru 0.00 0.00 0.00; W 2.63 0.00 0.05; W 0.88 -2.48 0.05; W 0.90 1.33 -2.11; W -0.95 -1.29 -2.11; Mg -1.24 0.87 2.22; W -0.92 2.60 0.01; W -2.76 0.00 0.01; W 1.78 -1.26 -2.10; W -1.84 1.30 -2.11; W 1.81 2.61 0.06; W -1.86 -2.57 0.06"}, "other site 1": {"energy_over_the_lowest_site_eV": 0.951, "nearest_neighbours_A": "1 W at 2.36, 1 W at 2.55, 1 W at 2.56, 1 Mg at 2.57", "height_over_the_clean_slab's_outermost_atom_A": 1.02, "most_displaced_atom_of_the_slab": "Mg, by 1.01 Å, with its neighbours 1 Ru at 2.57, 2 W at 2.85, 1 W at 2.86, 2 W at 3.07 Å", "adatom's_Bader_charge_e": -1.07, "adatom's_Hirshfeld_moment_muB": 0.0, "change_in_the_work_function_eV": -0.28, "atoms_around_the_adatom_A": "Ru 0.00 0.00 0.00; W -0.93 -1.30 -1.73; W 1.83 -0.66 -1.65; W -1.24 1.51 -1.66; Mg 1.47 2.08 -0.31; W 0.12 0.17 -3.87"}}, "clean_surface": {"work_function_eV": {"r²SCAN+rVV10": 4.59, "PBEsol": 4.5, "RPBE": 4.29}}, "free_atom": {"moment_muB": {"r²SCAN+rVV10": 4.0, "PBEsol": 4.0, "RPBE": 4.0}}, "run_times": ["r²SCAN+rVV10 relaxation of a bulk metal in the DFT code (1 atoms): 9 s on 8 vCPUs (AMD EPYC).", "r²SCAN+rVV10 relaxation of a clean slab (64 atoms): 452 s on 16 vCPUs (AMD EPYC).", "search for sites and paths on the learned potential PET-MAD-S v1.6.0 (65 atoms): 686 s on 8 vCPUs (AMD EPYC).", "r²SCAN+rVV10 single points that steer the search in the DFT code, 9 runs (65 atoms): 168 to 542 s each on 16 vCPUs (AMD EPYC, AMD EPYC 9755, AMD EPYC 9R45, Intel Xeon).", "search for sites and paths on the learned potential PET-OMAD-S v1.0.0, corrected to the DFT points so far, 3 runs (65 atoms): 300 to 345 s each on 8 vCPUs (AMD EPYC).", "r²SCAN+rVV10 points that settle a minimum, and its search for lower states, in the DFT code, 3 runs (65 atoms): 576 to 1,221 s each on 16 vCPUs (AMD EPYC, AMD EPYC 9755, Intel Xeon).", "r²SCAN+rVV10 points that settle a saddle, and its search for lower states, in the DFT code, 2 runs (65 atoms): 827 to 1,289 s each on 16 vCPUs (AMD EPYC, Intel Xeon 6975P-C).", "r²SCAN+rVV10 single point of a clean slab, with the search for lower states, in the DFT code (64 atoms): 566 s on 16 vCPUs (Intel Xeon).", "r²SCAN+rVV10 states of a free atom in the DFT code (1 atoms): 40 s on 8 vCPUs (AMD EPYC).", "r²SCAN+rVV10 single points for the adatom's vibrations in the DFT code, 2 runs (65 atoms): 580 to 1,562 s each on 16 vCPUs (Intel Xeon).", "PBEsol relaxation of a bulk metal in the DFT code (1 atoms): 8 s on 8 vCPUs (AMD EPYC).", "PBEsol relaxation of a clean slab, 2 runs (64 atoms): 22 to 315 s each on 16 vCPUs (AMD EPYC).", "PBEsol single point of a clean slab, with the search for lower states, in the DFT code (64 atoms): 453 s on 16 vCPUs (Intel Xeon).", "PBEsol states of a free atom in the DFT code (1 atoms): 14 s on 8 vCPUs (AMD EPYC).", "PBEsol points that settle a minimum, and its search for lower states, in the DFT code (65 atoms): 1,044 s on 16 vCPUs (Intel Xeon).", "PBEsol points that settle a saddle, and its search for lower states, in the DFT code, 2 runs (65 atoms): 594 to 653 s each on 16 vCPUs (Intel Xeon).", "RPBE relaxation of a bulk metal in the DFT code (1 atoms): 7 s on 8 vCPUs (AMD EPYC).", "RPBE relaxation of a clean slab, 2 runs (64 atoms): 23 to 275 s each on 16 vCPUs (AMD EPYC).", "RPBE single point of a clean slab, with the search for lower states, in the DFT code (64 atoms): 420 s on 16 vCPUs (Intel Xeon).", "RPBE states of a free atom in the DFT code (1 atoms): 16 s on 8 vCPUs (AMD EPYC).", "RPBE points that settle a minimum, and its search for lower states, in the DFT code (65 atoms): 549 s on 16 vCPUs (Intel Xeon).", "RPBE points that settle a saddle, and its search for lower states, in the DFT code, 2 runs (65 atoms): 640 to 817 s each on 16 vCPUs (AMD EPYC, Intel Xeon)."]}